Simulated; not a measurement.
{"material": "amorphous SiO₂/largely crystalline HfO₂ with an oxide layer of 50% Ag and 50% V", "family": "dipole layers between amorphous silica and largely crystalline hafnia", "design": {"dopant": "Ag", "codopant": "V", "share": 50}, "added_cations_1e14_per_cm2": {"Ag": 3.63, "V": 3.63}, "method": "Learned potentials made this structure. NEP89 quenched the two films, and PET-MAD relaxed them, and then, with every mass set to 25 u, melted the middle of the stack at 5000 K, held it at 3200 K for 4.5 ps, cooled it to 1400 K in 9 ps and then to 100 K, and relaxed it. r²SCAN at 500 eV (PAW, Γ point, dipole correction) then relaxed it for up to 12 steps, towards 0.12 eV/Å. Atoms tagged 0 stayed where the potentials put them, and those tagged 2 moved as one body. The undoped stacks' and crystalline oxides' values were calculated beforehand in the DFT code, with the same PAW files. A threshold shift is the vacuum step of a blank, which is the same stack with a layer of HfO₂, less this stack's.", "check_against_measurements": "This method missed its check: for six elements, differences between mean shifts were 0.32 V off, where 0.25 was allowed and predicting no change gives 0.44. That supports a large change's direction, and not its size. The other quantities are unchecked. No measured shift was compared for Ag. No measured shift was compared for V.", "limits": "There is no silicon channel, gate metal or fixed charge, and the layer was put at the interface by hand. The potentials have no explicit long-range electrostatics. PET-MAD's energies favour large dipoles more than r²SCAN's do, so it probably exaggerates differences between layers. The slab's free faces can set its gap. The melt's height is fixed by an assumed volume for each oxide, which the added thickness mostly repeats.", "note": "This is one small glass. Its step scatters from glass to glass by 0.6 to 1.2 V, depending on the layer, so only the mean of many is a prediction. A state's shares are as the DFT code divides it among the atoms, and another division would give other shares.", "zero_of_the_shifts": "The blank only adds HfO₂ to HfO₂, which should shift nothing, yet its vacuum step lies 0.26 ± 0.05 V from that of the stack with no layer, for an unknown cause. So the zero of these shifts is unsure by about that much, and those from the blank were mostly more negative than the measured ones.", "threshold_shift_of_all_cells_V": {"mean": -0.588, "standard_error": 0.077, "cells": 123, "mean_from_the_stack_with_no_layer": -0.32}, "r2SCAN": {"vacuum_step_hafnia_less_silica_eV": -1.636, "slab_gap_eV": 1.636, "highest_filled_state_shares": {"Si": 0.0, "O": 0.38, "Hf": 0.02, "V": 0.05, "Ag": 0.54}, "lowest_empty_state_shares": {"Si": 0.01, "O": 0.2, "Hf": 0.01, "V": 0.77, "Ag": 0.01}, "threshold_shift_V": -0.506, "largest_force_left_eV_per_angstrom": 0.09, "dopants": {"Ag": {"effective_coordination_number": 4.32, "oxygen_bond_angstrom": 2.402, "share_of_its_oxygens_on_Si": 0.28, "share_of_its_oxygens_on_Hf": 0.78}, "V": {"effective_coordination_number": 3.98, "oxygen_bond_angstrom": 1.727, "share_of_its_oxygens_on_Si": 0.38, "share_of_its_oxygens_on_Hf": 0.44}}, "Si_O_Si_bridges": 39, "oxygens_on_one_Si": 18, "O_O_bonds": 0}, "structure_from_the_learned_potentials": {"cell_angstrom": [10.5, 10.5, 29.0], "elements": "Si Si O O O Si O Si Si O O Si O O Si O O O O O O Si O O Si Si Si Si O O O Si O O O O Si O Si O O O O O Si O O O Si O O Si O Si O O Si O O O Si O Si O O O O O Si O Si O Hf O Hf O O O O O O O O O Hf Hf Hf Hf O O O O O O O Hf Hf Hf O O O O O Hf Hf O O O O Hf O Hf O O O Hf O Hf Hf O Hf O O Hf O O O O Hf Hf Hf O Hf O O O O O Hf O Hf O O O O O O O V O Ag V V Ag O V Ag O O O O O Ag O", "tags": "11010011101110000100101101000010011000100000001101111100010111110011101111111111112121212122211211222122222122221212212212121221212111212111122211111111111111111111", "positions_angstrom": [[0.321, 2.653, 16.416], [5.778, 7.564, 9.42], [6.332, 1.3, 5.089], [2.867, 4.422, 12.833], [5.314, 8.679, 8.296], [4.929, 1.329, 5.943], [6.585, 4.705, 13.846], [8.265, 3.668, 10.493], [10.332, 10.304, 11.835], [9.841, 3.925, 6.816], [7.015, 3.444, 11.54], [5.559, 0.626, 13.319], [1.169, 3.139, 11.322], [1.359, 10.039, 5.335], [8.41, 9.022, 7.283], [3.289, 8.158, 5.516], [5.456, 6.79, 6.312], [8.23, 6.695, 12.83], [3.045, 9.826, 7.528], [9.927, 9.384, 6.854], [4.52, 6.685, 9.919], [8.284, 3.799, 7.278], [3.728, 2.717, 10.842], [8.923, 9.619, 11.376], [10.483, 0.13, 5.981], [8.228, 8.602, 10.359], [7.74, 1.018, 5.863], [6.879, 6.454, 7.007], [4.402, 2.863, 6.023], [0.426, 1.409, 6.851], [0.49, 0.672, 10.603], [3.821, 6.833, 6.295], [3.861, 0.31, 5.252], [6.599, 7.242, 15.018], [9.171, 4.833, 11.157], [8.003, 7.577, 6.678], [0.567, 2.962, 7.242], [3.082, 6.84, 7.773], [0.263, 2.262, 10.31], [7.867, 2.301, 6.85], [8.279, 9.181, 8.875], [9.19, 0.723, 5.11], [6.716, 6.516, 8.626], [3.444, 5.372, 5.668], [4.472, 10.071, 8.302], [1.948, 3.514, 6.668], [6.883, 10.492, 13.935], [3.995, 0.2, 9.701], [2.856, 9.693, 5.898], [4.274, 3.72, 15.594], [9.171, 2.346, 10.594], [3.49, 5.779, 9.017], [6.639, 8.247, 10.62], [8.949, 9.314, 17.641], [8.104, 3.951, 8.869], [0.556, 2.949, 8.86], [3.469, 4.04, 6.618], [0.988, 9.262, 12.371], [7.447, 10.14, 6.645], [1.825, 0.294, 14.601], [6.821, 3.214, 13.189], [9.91, 0.621, 13.143], [2.62, 3.868, 11.319], [2.516, 8.202, 13.872], [3.98, 4.497, 8.123], [5.157, 0.792, 7.476], [2.592, 5.081, 10.19], [6.795, 3.834, 17.015], [3.996, 1.115, 11.023], [7.414, 4.981, 6.582], [9.346, 6.321, 11.69], [9.109, 7.254, 10.406], [7.708, 7.369, 19.597], [9.483, 7.9, 20.317], [7.409, 0.772, 19.917], [9.863, 1.478, 15.999], [10.351, 10.011, 18.191], [7.878, 1.937, 18.495], [7.452, 5.459, 19.19], [1.266, 7.445, 17.664], [9.347, 0.41, 20.351], [9.995, 3.024, 19.79], [2.42, 9.613, 23.902], [5.878, 8.023, 20.245], [2.418, 2.929, 22.377], [1.17, 4.055, 18.971], [5.918, 8.178, 22.383], [10.387, 6.108, 16.732], [4.169, 6.775, 21.897], [5.92, 2.633, 20.312], [9.42, 9.609, 23.907], [7.668, 9.297, 22.09], [2.418, 1.553, 23.849], [8.068, 2.547, 13.945], [1.083, 2.215, 17.842], [4.171, 0.264, 23.474], [2.578, 4.587, 14.803], [3.138, 6.441, 17.551], [2.419, 6.803, 23.852], [0.669, 9.296, 22.087], [0.672, 6.776, 21.896], [2.805, 0.657, 12.053], [0.668, 4.046, 22.084], [5.919, 2.93, 22.377], [7.67, 0.262, 23.475], [2.416, 4.362, 23.904], [7.667, 6.777, 21.896], [4.317, 10.192, 13.888], [4.168, 1.526, 21.893], [7.669, 5.513, 23.476], [0.671, 1.525, 21.891], [9.419, 2.929, 22.377], [10.306, 8.33, 14.682], [5.92, 4.358, 23.906], [5.406, 0.14, 19.684], [4.168, 5.513, 23.478], [7.67, 1.525, 21.892], [4.096, 9.107, 19.637], [0.67, 5.512, 23.475], [9.419, 6.8, 23.85], [0.502, 1.009, 19.61], [4.169, 4.047, 22.089], [2.378, 2.857, 20.181], [9.419, 8.179, 22.381], [2.724, 0.237, 19.526], [4.172, 9.299, 22.086], [9.419, 1.549, 23.846], [8.337, 9.855, 16.253], [2.42, 8.179, 22.38], [4.138, 1.783, 19.73], [0.67, 0.264, 23.473], [4.527, 5.006, 18.059], [8.365, 3.825, 18.423], [1.293, 3.139, 15.24], [5.918, 9.607, 23.911], [2.386, 8.223, 20.286], [9.42, 4.36, 23.904], [4.535, 2.263, 17.832], [8.646, 0.755, 14.598], [7.723, 9.426, 18.782], [0.785, 7.144, 19.688], [5.92, 1.547, 23.844], [7.67, 4.047, 22.087], [5.916, 6.798, 23.852], [10.188, 5.549, 18.834], [2.223, 5.687, 19.545], [4.179, 8.194, 17.902], [5.397, 0.637, 11.693], [7.556, 6.092, 14.338], [9.837, 3.927, 16.971], [4.623, 7.838, 14.471], [2.518, 10.032, 13.375], [5.097, 3.694, 17.066], [6.154, 8.886, 16.68], [0.292, 6.603, 12.356], [0.87, 7.522, 13.774], [5.17, 5.385, 20.221], [1.696, 4.912, 17.122], [5.536, 2.264, 13.562], [9.032, 7.635, 17.659], [1.01, 6.087, 14.882], [8.797, 5.8, 15.446], [1.242, 9.85, 16.473], [3.5, 6.237, 15.663]]}, "structure_after_r2SCAN": {"cell_angstrom": [10.5, 10.5, 29.0], "elements": "Si Si O O O Si O Si Si O O Si O O Si O O O O O O Si O O Si Si Si Si O O O Si O O O O Si O Si O O O O O Si O O O Si O O Si O Si O O Si O O O Si O Si O O O O O Si O Si O Hf O Hf O O O O O O O O O Hf Hf Hf Hf O O O O O O O Hf Hf Hf O O O O O Hf Hf O O O O Hf O Hf O O O Hf O Hf Hf O Hf O O Hf O O O O Hf Hf Hf O Hf O O O O O Hf O Hf O O O O O O O V O Ag V V Ag O V Ag O O O O O Ag O", "tags": "11010011101110000100101101000010011000100000001101111100010111110011101111111111112121212122211211222122222122221212212212121221212111212111122211111111111111111111", "positions_angstrom": [[0.702, 2.888, 16.082], [5.782, 7.562, 9.42], [6.332, 1.3, 5.089], [3.116, 4.493, 12.599], [5.314, 8.679, 8.296], [4.929, 1.329, 5.943], [6.728, 4.97, 13.672], [8.355, 3.717, 10.46], [10.41, 10.3, 11.721], [9.841, 3.925, 6.816], [7.038, 3.626, 11.408], [5.636, 0.887, 13.307], [1.254, 3.096, 11.302], [1.359, 10.039, 5.335], [8.41, 9.022, 7.283], [3.289, 8.158, 5.516], [5.456, 6.79, 6.312], [8.472, 6.841, 12.693], [3.045, 9.826, 7.528], [9.927, 9.384, 6.854], [4.521, 6.678, 9.918], [8.284, 3.799, 7.278], [3.779, 2.736, 10.65], [9.021, 9.525, 11.357], [10.483, 0.13, 5.981], [8.269, 8.55, 10.328], [7.74, 1.018, 5.863], [6.879, 6.454, 7.007], [4.402, 2.863, 6.023], [0.426, 1.409, 6.851], [0.522, 0.644, 10.461], [3.821, 6.833, 6.295], [3.861, 0.31, 5.252], [6.897, 7.465, 14.886], [9.335, 4.836, 11.117], [8.003, 7.577, 6.678], [0.567, 2.962, 7.242], [3.082, 6.84, 7.773], [0.299, 2.255, 10.299], [7.867, 2.301, 6.85], [8.279, 9.181, 8.875], [9.19, 0.723, 5.11], [6.716, 6.516, 8.626], [3.444, 5.372, 5.668], [4.472, 10.071, 8.302], [1.948, 3.514, 6.668], [6.953, 10.774, 13.978], [4.04, 0.143, 9.73], [2.856, 9.693, 5.898], [4.742, 4.032, 15.276], [9.212, 2.364, 10.615], [3.489, 5.792, 8.993], [6.678, 8.211, 10.625], [9.461, 9.603, 17.256], [8.104, 3.951, 8.869], [0.556, 2.949, 8.86], [3.469, 4.04, 6.618], [1.081, 9.323, 12.325], [7.447, 10.14, 6.645], [1.805, 0.364, 14.571], [6.912, 3.465, 13.045], [10.02, 0.746, 12.94], [2.678, 3.868, 11.177], [2.76, 8.377, 13.706], [3.98, 4.497, 8.123], [5.157, 0.792, 7.476], [2.518, 5.097, 10.088], [7.282, 4.113, 16.613], [4.052, 1.164, 10.968], [7.414, 4.981, 6.582], [9.531, 6.358, 11.538], [9.162, 7.212, 10.227], [8.193, 7.681, 19.181], [9.962, 8.244, 19.889], [7.951, 1.005, 19.511], [10.084, 1.864, 15.701], [10.86, 10.295, 17.781], [8.328, 2.238, 18.139], [7.921, 5.782, 18.783], [1.748, 7.74, 17.215], [9.868, 0.694, 19.976], [10.409, 3.384, 19.436], [2.902, 10.0, 23.448], [6.348, 8.378, 19.784], [2.9, 3.316, 21.922], [1.593, 4.393, 18.551], [6.399, 8.565, 21.928], [10.801, 6.455, 16.297], [4.65, 7.161, 21.442], [6.315, 3.147, 19.858], [9.901, 9.996, 23.452], [8.149, 9.683, 21.635], [2.899, 1.94, 23.395], [8.201, 2.813, 13.72], [1.484, 2.46, 17.489], [4.652, 0.65, 23.02], [2.971, 4.773, 14.551], [3.615, 6.739, 17.144], [2.9, 7.19, 23.397], [1.15, 9.683, 21.632], [1.153, 7.162, 21.441], [2.852, 0.77, 12.011], [1.15, 4.433, 21.629], [6.4, 3.316, 21.922], [8.151, 0.649, 23.021], [2.898, 4.748, 23.449], [8.148, 7.163, 21.442], [4.373, 10.548, 13.965], [4.649, 1.912, 21.438], [8.15, 5.9, 23.021], [1.152, 1.911, 21.436], [9.9, 3.316, 21.922], [10.606, 8.223, 14.67], [6.401, 4.744, 23.451], [5.888, 0.509, 19.319], [4.65, 5.9, 23.023], [8.151, 1.912, 21.438], [4.588, 9.454, 19.2], [1.151, 5.899, 23.02], [9.9, 7.186, 23.395], [1.016, 1.307, 19.216], [4.65, 4.434, 21.634], [2.849, 3.199, 19.732], [9.9, 8.566, 21.926], [3.189, 0.578, 19.087], [4.653, 9.686, 21.631], [9.9, 1.936, 23.391], [8.777, 10.092, 15.888], [2.901, 8.566, 21.925], [4.636, 2.155, 19.306], [1.151, 0.65, 23.018], [5.009, 5.31, 17.662], [8.824, 4.132, 18.056], [1.736, 3.272, 14.934], [6.4, 9.994, 23.456], [2.875, 8.573, 19.83], [9.901, 4.746, 23.449], [5.037, 2.498, 17.387], [8.839, 1.063, 14.414], [8.229, 9.738, 18.392], [1.256, 7.492, 19.242], [6.401, 1.934, 23.389], [8.151, 4.434, 21.632], [6.397, 7.185, 23.397], [10.656, 5.907, 18.433], [2.672, 6.009, 19.132], [4.572, 8.588, 17.433], [5.448, 0.748, 11.692], [7.794, 6.274, 14.206], [10.36, 4.233, 16.676], [5.002, 8.095, 13.998], [2.633, 10.192, 13.38], [5.591, 3.974, 16.71], [6.456, 9.48, 16.113], [0.495, 6.73, 12.105], [1.112, 7.667, 13.513], [5.658, 5.747, 19.794], [2.204, 5.184, 16.723], [5.636, 2.518, 13.432], [9.505, 7.934, 17.29], [1.392, 6.168, 14.485], [9.084, 5.947, 15.248], [2.381, 10.006, 16.586], [3.916, 6.5, 15.268]]}, "run_times": ["melt and quench of 2 cells with the learned potential PET-MAD, 64 runs (164 atoms): 2,254 to 5,257 s each on 4 vCPUs (AMD EPYC, Intel Xeon).", "r²SCAN relaxation, 126 runs (164 atoms): 85 to 1,202 s each on 16 vCPUs (AMD EPYC, Intel Xeon).", "HSE06 single point, 4 runs (164 atoms): 884 to 1,703 s each on 16 vCPUs (Intel Xeon)."]}